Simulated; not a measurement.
{"conductor": "Co (hcp)", "space_group": "P6_3/mmc (194)", "shape": "a free-standing (0001) film", "atoms_in_the_bare_cut's_repeat": "Co2", "nominal_thickness_nm_at_PBEsol's_lattice": 0.4, "series": ["The (0001) films of Co (hcp)"], "about": "The ballistic conductance counts the channels that are open along the current, with the atoms at rest. It's the most that this perfect periodic structure could pass, with ideal contacts, and isn't a resistivity: a real line conducts far less once it's longer than a mean free path, and roughness can scatter its surface's states most.", "method": "Plane-wave PAW DFT in VASP, in PBEsol, r²SCAN and RPBE, at 450 eV, with the datasets Co, about 15 Å of vacuum and no dipole correction. The structure is PBEsol's, and in r²SCAN and RPBE it's scaled evenly to that method's own bulk volume, without being relaxed again. The self-consistent run, which gives the work function, has a Gaussian smearing of 0.06 eV, and k-points that span 60 Å or more. In its fixed potential we took the bands and their slopes at 1472 k-points in PBEsol, on a mesh that is 4 times as fine near the Fermi level. Our own script then continued each level linearly across its cell of that mesh, found the chemical potential at 300 K, and averaged the number of open channels over the electrons' energies. The bulk's values are calculated likewise, along the same direction. The nominal thickness is that of a layer that holds the conductor's atoms at the bulk's mean volume for an atom. The excess energy is at 0 K, over as much of the bulk crystal as its atoms make. 1 fΩ m² is 10⁻¹⁵ Ω m², and one quantum is 77.5 µS.", "structure_found_by": "It's a flat cut through the crystal. It keeps PBEsol's bulk lattice along its plane, in the shortest repeat. PBEsol relaxed all its atoms, both as cut and from a shaken start with no symmetry. The shaken one ended no lower, to within 3 meV, so PBEsol then relaxed the other. Longer repeats and other packings weren't searched, so it needn't be the lowest form, and a real film might reconstruct or break up. PBEsol's relaxation has 0.1 eV of smearing, and k-points that span 40 Å or more. With those it also tried a start with parallel moments and one with mixed signs. As in the bulk, it was relaxed with moments, and the lowest state was kept. The other methods start from its moments. Each method's final run also started from larger moments, whose state is taken, with no further relaxation, if it's over 3 meV lower. Another magnetic order may be lower still.", "tests": "Our sums gave free electrons' exact conductance within 1% in one, two and three dimensions, but they can miscount at a node or a small gap, usually upwards, unless the mesh there is very fine. Several metals' bulk conductances are within about 1% of those that a second code, our DFT code, gave by another method, and CoSi's and CuAl2's within 3%. A finer mesh moved most tested bulks' by at most about 1%. In seven films, of Cu, Ru, Mo, NiAl, MoP, CoSi and NbAs, a cutoff of 600 eV, 5 Å more vacuum, denser k-points or a finer mesh for the bands moved r²SCAN's conductance by at most 1.1%, its excess energy by 0.4% and its work function by 0.03 eV (0.7%). ", "lab_check": "The conductance hasn't been checked against measurements. The work functions missed our check, on 24 clean faces of ten elements, in films of 1.5 nm or more, against Derry, Kern and Worth's recommended values (as arXiv:1902.07811 quotes them). On average r²SCAN's were 0.28 eV (5.9%) off, PBEsol's 0.20 eV (4.2%) and RPBE's 0.41 eV (8.7%), mostly too low, where our mark was 5%. Their changes between faces were 38 to 43% off, against a mark of 35%, though about 89% had the right sign.", "results": {"PBEsol": {"ballistic_conductance_along": {"[11-20]": {"in_quanta_of_2e2_over_h_per_nm_of_width": 6.63, "per_area_of_the_cross_section_per_fOhm_m2": 1.3, "the_bulk's_per_fOhm_m2": 1.12, "over_the_bulk's": 1.16, "quanta_with_the_chemical_potential_shifted_by_eV": {"-0.2": 7.26, "-0.1": 7.12, "+0.1": 6.51, "+0.2": 6.26}, "percent_in_the_up_spin": 45, "conductivity_over_the_bulk's_if_all_states_had_one_lifetime": 1.31}, "[1-100]": {"in_quanta_of_2e2_over_h_per_nm_of_width": 6.41, "per_area_of_the_cross_section_per_fOhm_m2": 1.25, "the_bulk's_per_fOhm_m2": 1.09, "over_the_bulk's": 1.15, "quanta_with_the_chemical_potential_shifted_by_eV": {"-0.2": 7.06, "-0.1": 6.92, "+0.1": 6.28, "+0.2": 6.01}, "percent_in_the_up_spin": 43, "conductivity_over_the_bulk's_if_all_states_had_one_lifetime": 1.31}}, "density_of_states_at_the_chemical_potential_per_eV_and_atom_of_the_conductor": 0.703, "the_bulk's_density_of_states": 0.832, "work_function_eV": 5.15, "excess_energy_eV_per_atom": 0.801, "excess_energy_per_nominal_surface_J_m2": 2.46, "moments_in_the_atoms'_spheres_muB": {"least": 1.68, "most": 1.68, "sum": 3.36}}, "r²SCAN": {"lengths_scaled_by": 1.0093, "ballistic_conductance_along": {"[11-20]": {"in_quanta_of_2e2_over_h_per_nm_of_width": 5.64, "per_area_of_the_cross_section_per_fOhm_m2": 1.09, "the_bulk's_per_fOhm_m2": 1.06, "over_the_bulk's": 1.03, "quanta_with_the_chemical_potential_shifted_by_eV": {"-0.2": 5.87, "-0.1": 5.78, "+0.1": 5.32, "+0.2": 5.41}, "percent_in_the_up_spin": 56, "conductivity_over_the_bulk's_if_all_states_had_one_lifetime": 1.15}, "[1-100]": {"in_quanta_of_2e2_over_h_per_nm_of_width": 5.47, "per_area_of_the_cross_section_per_fOhm_m2": 1.06, "the_bulk's_per_fOhm_m2": 1.03, "over_the_bulk's": 1.03, "quanta_with_the_chemical_potential_shifted_by_eV": {"-0.2": 5.66, "-0.1": 5.59, "+0.1": 5.16, "+0.2": 5.24}, "percent_in_the_up_spin": 54, "conductivity_over_the_bulk's_if_all_states_had_one_lifetime": 1.15}}, "density_of_states_at_the_chemical_potential_per_eV_and_atom_of_the_conductor": 0.686, "the_bulk's_density_of_states": 0.786, "work_function_eV": 4.96, "excess_energy_eV_per_atom": 0.724, "excess_energy_per_nominal_surface_J_m2": 2.18, "moments_in_the_atoms'_spheres_muB": {"least": 1.88, "most": 1.88, "sum": 3.76}}, "RPBE": {"lengths_scaled_by": 1.0247, "ballistic_conductance_along": {"[11-20]": {"in_quanta_of_2e2_over_h_per_nm_of_width": 6.43, "per_area_of_the_cross_section_per_fOhm_m2": 1.23, "the_bulk's_per_fOhm_m2": 1.07, "over_the_bulk's": 1.15, "quanta_with_the_chemical_potential_shifted_by_eV": {"-0.2": 6.42, "-0.1": 6.9, "+0.1": 6.25, "+0.2": 6.0}, "percent_in_the_up_spin": 46, "conductivity_over_the_bulk's_if_all_states_had_one_lifetime": 1.26}, "[1-100]": {"in_quanta_of_2e2_over_h_per_nm_of_width": 6.23, "per_area_of_the_cross_section_per_fOhm_m2": 1.19, "the_bulk's_per_fOhm_m2": 1.04, "over_the_bulk's": 1.15, "quanta_with_the_chemical_potential_shifted_by_eV": {"-0.2": 6.23, "-0.1": 6.7, "+0.1": 6.03, "+0.2": 5.76}, "percent_in_the_up_spin": 44, "conductivity_over_the_bulk's_if_all_states_had_one_lifetime": 1.26}}, "density_of_states_at_the_chemical_potential_per_eV_and_atom_of_the_conductor": 0.786, "the_bulk's_density_of_states": 0.903, "work_function_eV": 4.78, "excess_energy_eV_per_atom": 0.627, "excess_energy_per_nominal_surface_J_m2": 1.84, "moments_in_the_atoms'_spheres_muB": {"least": 1.74, "most": 1.74, "sum": 3.48}}}, "agreement_on_the_conductance_per_area": {"[11-20]": {"range_across_methods_as_percent_of_their_mean": 17, "it_is": "within 3% of the bulk's in at least one method"}, "[1-100]": {"range_across_methods_as_percent_of_their_mean": 17, "it_is": "within 3% of the bulk's in at least one method"}}, "inside_the_film": {"about": "In PBEsol. The shares of the conductance along [11-20] weigh each state by its projections on the atoms' spheres, which favour d orbitals.", "layers": 2, "spacings_of_the_top_layers_in_the_bulk_and_here_A": [[1.981, 1.887]], "percent_of_the_conductance_by_layer_from_the_top": [["Co", 50.0], ["Co", 50.0]]}, "structure_in_PBEsol": {"repeat_A": [[2.454, 0.0, 0.0], [1.227, 2.1252, 0.0]], "currents'_directions": {"[11-20]": [1.0, 0.0, 0.0], "[1-100]": [0.0, -1.0, 0.0]}, "atoms_A": [["Co", 2.454, 1.417, 7.557], ["Co", 1.227, 0.708, 9.443]], "their_moments_muB": [1.7, 1.7]}, "run_times": ["PBEsol relaxation of a bulk crystal, in VASP, 2 runs (2 atoms): 19 to 57 s each on 16 vCPUs (AMD EPYC).", "PBEsol bands of a bulk crystal, in VASP (2 atoms): 169 s on 16 vCPUs (AMD EPYC).", "r²SCAN relaxation of a bulk crystal, in VASP, 2 runs (2 atoms): 47 to 175 s each on 16 vCPUs (AMD EPYC).", "r²SCAN bands of a bulk crystal, in VASP (2 atoms): 511 s on 16 vCPUs (AMD EPYC).", "RPBE relaxation of a bulk crystal, in VASP, 2 runs (2 atoms): 31 to 58 s each on 16 vCPUs (AMD EPYC).", "RPBE bands of a bulk crystal, in VASP (2 atoms): 154 s on 16 vCPUs (AMD EPYC).", "PBEsol relaxation of a film, in VASP, 3 runs (2 atoms): 23 to 87 s each on 16 vCPUs (AMD EPYC, Intel Xeon).", "PBEsol single point of a film, in VASP, 3 runs (2 atoms): 22 to 33 s each on 16 vCPUs (AMD EPYC, Intel Xeon).", "PBEsol bands of a film, in VASP (2 atoms): 482 s on 16 vCPUs (AMD EPYC).", "PBEsol single point of a bulk crystal, in VASP (2 atoms): 36 s on 16 vCPUs (AMD EPYC).", "r²SCAN bands of a film, in VASP (2 atoms): 673 s on 16 vCPUs (Intel Xeon).", "r²SCAN single point of a film, in VASP (2 atoms): 217 s on 16 vCPUs (AMD EPYC).", "r²SCAN single point of a bulk crystal, in VASP (2 atoms): 75 s on 16 vCPUs (AMD EPYC).", "RPBE bands of a film, in VASP (2 atoms): 407 s on 16 vCPUs (Intel Xeon).", "RPBE single point of a film, in VASP (2 atoms): 43 s on 16 vCPUs (AMD EPYC).", "RPBE single point of a bulk crystal, in VASP (2 atoms): 36 s on 16 vCPUs (AMD EPYC)."]}